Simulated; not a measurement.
{"title": "The residual resistivity of Mo3Al (A15) with vacancies on sites of Mo, 12.0 for each 100 of all its sites, which is 16% of its Mo sites", "composition, at.%": {"Al": 28.4, "Mo": 71.6}, "the perfect crystal": "Mo3Al (A15), Pm-3n (223)", "series": ["The residual resistivity of Mo3Al (A15) with vacancies on sites of Mo", "The residual resistivity of Mo3Al (A15) with defects, about 12 for each 100 of all the crystal's sites", "The residual resistivity of aluminides with vacancies on sites of the other element, about 12 for each 100 of all the crystal's sites"], "method": "The Kubo–Greenwood formula, summed by our own script on the levels and velocities of plane-wave PAW DFT in VASP 6.6.1, in r²SCAN, PBEsol and LDA, all on structures that PBEsol relaxed at 400 eV on 2×2×2 k-points. Each method has one self-consistent run on each cell, on 8 other inequivalent k-points, at 400 eV, with a Gaussian smearing of 0.1 eV and the PBE PAW datasets Al and Mo. The runs have no spin, and no moments were tried. A periodic cell conducts perfectly by itself, so each one's conductivity, as a mean over directions, was summed with an added scattering rate η of 0.1 to 0.5 eV (a Lorentzian's half width), and fitted to 1/(ρ + aη) + cη. The result is the cells' mean ρ, and the extrapolation is our own. The atoms are at rest, so it leaves out phonons, as well as grain boundaries, surfaces, spin–orbit coupling and localisation beyond the cell.", "structures found by": "Three supercells of different shapes each had 48 Al and 144 Mo sites. In each, 23 random Mo atoms were taken out. Each cell was shaken and relaxed on the learned potential PET-MAD, and PBEsol then relaxed its atoms and its cell. The disorder is frozen in, and wasn't annealed. We didn't calculate whether the crystal would hold so much, or would hold it in this form, so a real film may instead have other defects, clusters or a second phase.", "our tests": "We compared about 680 of our results with about 3 defects for each 100 sites, in PBEsol, with the dilute limit by another method and program, which they needn't match exactly. In hosts with ample carriers, about 530 defects with no spin gave a median of 0.99 times that limit, with four fifths between 0.78 and 1.22 times, and all between 0.3 and 2.5. Another 70 weak scatterers, whose limit is under 5 µΩ·cm, gave 0.8 to 2.3 times, and 34 that were run with spin 0.2 to 1.9. In semimetals and other hosts with few carriers, 46 gave 0.1 to 3.3 times. That leaves out the cases that we call unresolved and ten whose guests lay in another place, and no larger amount was compared. The functionals share these errors, so their spread is no bound on them.", "lab check": "This method narrowly passed its lab check on crystals. r²SCAN (or PBEsol, for three with moments) was off by a factor of 1.32 on average, where our limit for passing is 1.35, against the measured residual resistivities of 21 crystals with 2 to 26% of vacancies or solutes. It gave 0.6 to 1.3 times the measured value, but 3.5 times for one nitride whose perfect crystal is unstable. It put in the right order all ten pairs that differ only in amount, and whose measured values differ by over 20%. None had interstitials or exchanged atoms, and none was of NiAl, TiN, Ru, Mo, Rh or Ir.", "results": {"r²SCAN": {"the residual resistivity, in µΩ·cm": 161, "the same from each cell alone, µΩ·cm": [158, 164, 160], "the same from η of 0.2 to 0.6 eV, µΩ·cm": 159, "the same for the perfect crystal, which should give zero, µΩ·cm": 5.1, "states at the Fermi level, per eV and atom": 0.62, "the perfect crystal's states there": 0.4}, "PBEsol": {"the residual resistivity, in µΩ·cm": 155, "the same from each cell alone, µΩ·cm": [154, 157, 154], "the same from η of 0.2 to 0.6 eV, µΩ·cm": 153, "the same for the perfect crystal, which should give zero, µΩ·cm": 6.0, "states at the Fermi level, per eV and atom": 0.68, "the perfect crystal's states there": 0.4}, "LDA": {"the residual resistivity, in µΩ·cm": 153, "the same from each cell alone, µΩ·cm": [153, 156, 152], "the same from η of 0.2 to 0.6 eV, µΩ·cm": 152, "the same for the perfect crystal, which should give zero, µΩ·cm": 6.0, "states at the Fermi level, per eV and atom": 0.68, "the perfect crystal's states there": 0.4}}, "the methods' range, as % of their mean": 5, "the resistivity over the number of defects for each 100 of all the sites, µΩ·cm": {"r²SCAN": 13, "PBEsol": 13, "LDA": 13}, "the relaxed cells, in PBEsol": {"density, g/cm³": 7.85, "the perfect crystal's density, g/cm³": 8.84, "swelling over the perfect crystal with as many sites, % by volume (unsure by 0.5 points or more)": -3.8, "the largest principal strain of any cell against the perfect crystal, at equal volumes, % (unsure by up to 2 points)": 0.7, "rms move of the atoms from their sites, Å": 0.12, "shortest and typical distance from an atom of the first element to the nearest of the second, Å": {"Al–Al": [3.72, 4.03], "Al–Mo": [2.57, 2.65], "Mo–Mo": [2.28, 2.43]}}, "the first cell": {"vectors, Å": [[-0.023, -9.724, -9.746], [-0.032, -9.666, 9.687], [-14.49, -0.041, 0.007]], "atoms, Å": [["Al", -9.78, -14.54, -0.05], ["Al", -7.29, -12.1, 2.48], ["Al", -9.53, -9.63, -5.11], ["Al", -7.16, -7.33, -2.34], ["Al", -9.72, -9.77, -0.08], ["Al", -7.39, -7.16, 2.48], ["Al", -9.61, -9.79, 4.87], ["Al", -7.29, -16.9, -2.49], ["Al", -9.7, -4.92, -4.87], ["Al", -7.28, -12.07, 7.22], ["Al", -9.71, -4.89, 0.22], ["Al", -7.24, -2.53, 2.46], ["Al", -9.58, -4.88, 4.69], ["Al", -6.92, -12.18, -2.41], ["Al", -9.63, -9.71, -9.61], ["Al", -7.34, -7.41, -7.16], ["Al", -4.95, -14.49, 0.01], ["Al", -2.46, -12.17, 2.39], ["Al", -4.81, -9.82, -4.82], ["Al", -2.37, -7.18, -2.49], ["Al", -4.9, -9.5, -0.03], ["Al", -2.51, -7.29, 2.38], ["Al", -4.95, -9.72, 4.82], ["Al", -2.51, -16.84, -2.61], ["Al", -4.8, -14.48, 4.82], ["Al", -2.43, -12.07, 7.22], ["Al", -4.84, -5.09, -0.07], ["Al", -2.43, -12.18, -7.28], ["Al", -4.41, -4.91, 4.83], ["Al", -2.69, -12.11, -2.47], ["Al", -4.84, -9.74, -9.7], ["Al", -2.39, -17.06, 2.27], ["Al", -0.1, -14.49, -0.04], ["Al", -12.15, -12.19, 2.41], ["Al", -14.5, -9.74, -5.12], ["Al", -12.07, -7.34, -2.53], ["Al", -14.46, -9.73, -0.03], ["Al", -12.17, -7.37, 2.4], ["Al", -14.5, -9.68, 4.79], ["Al", -12.15, -16.99, -2.45], ["Al", -0.12, -14.41, 4.84], ["Al", -12.09, -2.52, -2.44], ["Al", -0.02, -4.84, -0.09], ["Al", -12.09, -2.5, 2.44], ["Al", -0.26, -14.58, -4.86], ["Al", -12.09, -12.21, -2.44], ["Al", -0.06, -9.61, -9.5], ["Al", -12.13, -7.38, -7.32], ["Mo", -8.51, -14.55, 2.39], ["Mo", -6.09, -14.58, 2.42], ["Mo", -9.69, -12.13, 1.2], ["Mo", -9.74, -12.15, 3.64], ["Mo", -7.29, -10.91, 0.02], ["Mo", -7.34, -13.34, 0.04], ["Mo", -8.3, -9.8, -2.48], ["Mo", -9.61, -7.32, -3.74], ["Mo", -9.69, -7.29, -1.3], ["Mo", -7.21, -6.06, -4.8], ["Mo", -7.07, -8.54, -4.68], ["Mo", -8.55, -9.7, 2.41], ["Mo", -6.1, -9.68, 2.41], ["Mo", -9.75, -7.44, 1.21], ["Mo", -9.79, -7.43, 3.64], ["Mo", -7.36, -6.09, 0.01], ["Mo", -7.4, -8.48, 0.09], ["Mo", -8.48, -9.64, 7.32], ["Mo", -6.1, -9.62, 7.29], ["Mo", -9.69, -7.28, 6.04], ["Mo", -9.71, -17.0, -1.18], ["Mo", -7.31, -8.4, 4.82], ["Mo", -8.47, -4.88, -2.4], ["Mo", -5.97, -4.87, -2.46], ["Mo", -9.71, -12.17, 6.07], ["Mo", -9.67, -2.48, -1.17], ["Mo", -7.27, -13.28, 4.86], ["Mo", -5.97, -4.91, 2.45], ["Mo", -9.68, -2.35, 1.26], ["Mo", -9.65, -12.06, -6.13], ["Mo", -7.2, -1.25, 0.03], ["Mo", -7.2, -3.7, -0.04], ["Mo", -8.37, -14.49, -2.42], ["Mo", -9.6, -12.17, -3.69], ["Mo", -9.59, -12.15, -1.3], ["Mo", -7.21, -11.1, -4.86], ["Mo", -7.11, -13.46, -4.77], ["Mo", -6.04, -9.79, -7.25], ["Mo", -9.76, -16.94, 1.29], ["Mo", -7.33, -15.77, 0.04], ["Mo", -7.26, -18.19, -0.02], ["Mo", -3.65, -14.6, 2.39], ["Mo", -1.27, -14.57, 2.38], ["Mo", -4.88, -12.04, 1.02], ["Mo", -4.86, -12.08, 3.5], ["Mo", -2.41, -10.95, -0.01], ["Mo", -3.66, -9.58, -2.44], ["Mo", -1.28, -9.71, -2.52], ["Mo", -4.77, -7.31, -3.61], ["Mo", -2.46, -6.08, -5.02], ["Mo", -2.44, -8.55, -4.88], ["Mo", -3.63, -9.72, 2.37], ["Mo", -1.16, -9.72, 2.36], ["Mo", -4.95, -7.3, 3.51], ["Mo", -2.32, -6.09, -0.04], ["Mo", -2.4, -8.54, -0.11], ["Mo", -3.67, -9.61, 7.25], ["Mo", -1.24, -9.61, 7.3], ["Mo", -4.89, -7.27, 5.93], ["Mo", -4.89, -16.95, -1.25], ["Mo", -2.48, -8.46, 4.81], ["Mo", -3.55, -4.81, -2.47], ["Mo", -4.83, -12.1, 6.02], ["Mo", -4.82, -2.45, -1.22], ["Mo", -2.45, -10.89, 4.79], ["Mo", -3.69, -4.86, 2.29], ["Mo", -1.11, -4.92, 2.35], ["Mo", -4.82, -2.49, 1.25], ["Mo", -4.82, -12.21, -5.97], ["Mo", -2.43, -1.22, 0.0], ["Mo", -2.46, -3.65, -0.03], ["Mo", -3.94, -14.56, -2.35], ["Mo", -1.44, -14.46, -2.37], ["Mo", -2.45, -11.03, -4.91], ["Mo", -3.6, -9.76, -7.28], ["Mo", -4.92, -16.95, 1.19], ["Mo", -4.8, -7.3, -6.03], ["Mo", -2.55, -15.6, -0.1], ["Mo", -2.53, -18.1, -0.16], ["Mo", -13.32, -14.62, 2.36], ["Mo", -10.96, -14.6, 2.4], ["Mo", -14.52, -12.1, 1.15], ["Mo", -0.04, -12.06, 3.61], ["Mo", -12.1, -11.08, -0.08], ["Mo", -13.31, -9.76, -2.55], ["Mo", -10.8, -9.77, -2.57], ["Mo", -14.49, -7.34, -3.79], ["Mo", -14.46, -7.36, -1.29], ["Mo", -12.17, -5.97, -4.9], ["Mo", -12.03, -8.51, -4.94], ["Mo", -11.05, -9.79, 2.42], ["Mo", -0.04, -7.29, 1.18], ["Mo", -0.06, -7.25, 3.63], ["Mo", -12.12, -6.11, -0.07], ["Mo", -12.07, -8.61, -0.09], ["Mo", -13.35, -9.7, 7.32], ["Mo", -10.9, -9.69, 7.32], ["Mo", -0.04, -7.25, 6.12], ["Mo", -0.11, -16.92, -1.11], ["Mo", -12.13, -6.05, 4.88], ["Mo", -12.08, -8.57, 4.88], ["Mo", -13.4, -4.93, -2.47], ["Mo", -10.9, -4.91, -2.42], ["Mo", -14.52, -12.05, 6.04], ["Mo", -14.48, -2.38, -1.19], ["Mo", -12.11, -11.0, 4.88], ["Mo", -13.2, -4.92, 2.41], ["Mo", -0.02, -2.49, 1.22], ["Mo", -14.52, -12.28, -6.1], ["Mo", -12.09, -1.22, 0.03], ["Mo", -12.1, -3.69, 0.0], ["Mo", -13.38, -14.59, -2.49], ["Mo", -10.84, -14.6, -2.52], ["Mo", -0.05, -12.09, -3.7], ["Mo", -0.12, -12.07, -1.29], ["Mo", -12.03, -10.96, -4.89], ["Mo", -12.12, -13.42, -4.88], ["Mo", -11.04, -9.81, -7.37], ["Mo", -14.49, -7.16, -6.16], ["Mo", -12.15, -15.68, -0.04], ["Mo", -12.11, -18.16, -0.07]]}, "run_times": ["relaxations with the learned potential PET-MAD, and not DFT, 4 runs (169 to 192 atoms): 30 to 74 s each on 4 vCPUs (AMD EPYC, Intel Xeon).", "PBEsol relaxation, in VASP, 4 runs (169 to 192 atoms): 812 to 2,437 s each on 32 vCPUs (AMD EPYC).", "r²SCAN single point with optical matrix elements, in VASP, 6 runs (169 to 192 atoms): 1,149 to 2,596 s each on 32 vCPUs (AMD EPYC, Intel Xeon).", "PBEsol single point with optical matrix elements, in VASP, 6 runs (169 to 192 atoms): 1,047 to 1,520 s each on 32 vCPUs (AMD EPYC, Intel Xeon).", "LDA single point with optical matrix elements, in VASP, 6 runs (169 to 192 atoms): 914 to 1,772 s each on 32 vCPUs (AMD EPYC, Intel Xeon)."]}